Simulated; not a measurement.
{"step": "AlH3* → AlH2* + H*", "covered_by": "Ta*, 25 in the cell, or 17.9 a nm²", "face": "Al₃Ta(110)", "about": "Part of a network of reactions for the thermal atomic layer deposition of Al3Ta on itself. The slab was cut from the crystal at rev-vdW-DF2's lattice (a = 3.846, c = 8.550 Å), and is 8.1 Å thick, with its lowest 57% of atoms held and Al outermost. In rev-vdW-DF2 it had the lowest surface energy of 23 endings of 9 low-index faces that aren't polar, each in its smallest cell, at chemical potentials midway between those of the film's equilibria with its two neighbouring solids. In rev-vdW-DF2's tests of this slab with Cl, CO and an adatom, a finer k-mesh than the energies' moved an energy of adsorption by up to 0.01 eV (0.7%), a wider cell (where the site was the same) by 0.01 eV (0.6%), and more held layers by 0.04 eV (2.3%), where the percentages are of those energies' mean size.", "method": "Plane-wave PAW DFT in our DFT code. rev-vdW-DF2 made the structures and vibrations, from starts that learned potentials proposed, and r²SCAN+rVV10, optB88-vdW and RPBE are single points on those structures. optB88-vdW is close kin to rev-vdW-DF2, so their agreement shows little. RPBE has no dispersion, so it binds large fragments too weakly, to the slab and to each other. A star marks what is adsorbed. Energies are electronic, with no zero-point energy unless they say so. PET-MAD ran with D3 dispersion. The slab is Al66Ta18, with its lowest 48 atoms held, in a cell of 1.40 nm² by 25 Å, with a dipole correction. Its k-mesh is 2×2 shifted for structures and 3×3 for energies, which are extrapolated from a Gaussian smearing of 0.2 eV. Each energy had a search for lower electronic states. rev-vdW-DF2's also tested for a magnet, and the other methods have spin only where it found one. In a bond or a structure the slab's atoms are marked (s) and the layer's (l), and z is from the slab's highest atom under the layer alone. Atoms count as bonded within 1.22 times the sum of their covalent radii plus 0.1 Å, and hollows of different stacking aren't told apart. Wavenumbers are with the slab held still, so by the reduced mass the stretch of a bond to one of its atoms is too low, by up to about half where that atom is much the lighter. The layer is held still too, so the stretch of a heavy atom's bond to one of its light atoms can be several times too low. The layer serves as the surface. Its atoms stay near their places in the lowest arrangement found in which all touch the slab, and none of the slab's moves by over about 1.8 Å. Each energy is taken against that layer alone. Whatever the equation names is added to the whole layer. Whether such a layer would form, or last at a process's temperature, isn't tested here. Each reactant and product is at its lowest found, in a cell of its own with the whole layer.", "the_layer_alone_in_rev-vdW-DF2": {"copies_by_their_bonds": {"Ta to 1 Al": 11, "Ta to 4 Al and 1 Ta": 6, "Ta to 5 Al": 6, "Ta to 2 Al": 2}, "contacts_of_bonding_length_between_copies": {"Ta–Ta": 77}, "it_rebuilds_the_face": "It moves atoms of the slab by up to about 1.1 Å."}, "search": "The learned potential PET-MAD began 18 scans and 40 guesses with the bonds half made, and refined the lowest. DFT tried 3 of its lowest paths, and a lower one may exist. Moves between sites are taken to be faster than the step.", "known_errors": ["Against 15 barriers of small molecules on Ru, Rh, Ir and NiAl, derived from measurements (three are those of functionals that match molecular beams, one of them RPBE), the mean absolute error was 0.41 eV (46% of the mean size) in rev-vdW-DF2, 0.50 (55%) in r²SCAN+rVV10, 0.35 (39%) in optB88-vdW and 0.16 (18%) in RPBE. On average rev-vdW-DF2 put the 7 from the gas 0.56 eV (77%) too low, the 5 splittings on the surface 0.29 eV (31%) too low and the 3 recombinations 0.28 eV (22%) too high. In rev-vdW-DF2, 29 differences between them of over 0.2 eV (0.87 on average) were 58% off, and 86% had the right sign. So rev-vdW-DF2 missed our pass mark (0.2 eV and 25%, with differences under 50% off and 85% right in sign). RPBE met it. Trends between faces are barely tested. No measured case had a halogen, a precursor or a large ligand, or was on Mo or a silicide.", "In all 26 whole reactions that were checked against tabulated enthalpies (of metal halides, carbonyls and RuO₄), all four methods put the way from the gaseous precursor to the film too far uphill, by a mean 1.6 to 1.9 eV a molecule (47% to 57% of the mean size). Their spread doesn't show this error, and how it's shared among the steps is unknown.", "That check is of clean faces. Among spectators only two values were checked, water's binding among O on Ru and CO's barrier to burning among O on Rh (with 0.44 of a layer, against the measured 0.5), and the mean absolute error was 0.18 eV (20% of the mean size) in rev-vdW-DF2, 0.33 (37%) in r²SCAN+rVV10, 0.18 (21%) in optB88-vdW and 0.27 (30%) in RPBE. These are too few for a pass.", "A lower arrangement may exist. A fragment that is no step's reactant has seldom had such a start.", "Of 161 random states and tops on covered faces, a search twice as long from another seed found one lower by over 0.1 eV for 29 (18%), by 1.12 eV at most, and only a higher one for 25. It found one for 1 of the 2 that had none.", "In 14 random cases with no spin in the narrower cells, VASP's r²SCAN+rVV10 gave the saddles' heights over their two ends within 0.008 eV of this program's on average (1.0% of their mean size), and 0.04 eV at worst."], "outcome": "On the lowest proposed path DFT found no saddle, and its start relaxed straight to the products. The top is no stationary point: DFT relaxed it with its reacting coordinates held where PET-MAD's path was highest, and with springs on any other bond within the adsorbate that was about to part.", "reaction_energy_eV": {"covered": {"rev-vdW-DF2": -0.85, "r²SCAN+rVV10": -0.91, "optB88-vdW": -0.85, "RPBE": -0.87, "range": "0.06 eV, 7% of their mean size (0.06 eV without RPBE)", "signs": "agree"}, "clean": {"rev-vdW-DF2": 0.69, "r²SCAN+rVV10": 0.76, "optB88-vdW": 0.72, "RPBE": 0.68}}, "in_rev-vdW-DF2": {"apart": {"AlH3*": "Al to 4 Ta; H to 1 Ta (×3)", "AlH2*": "Al to 5 Ta; H to 1 Ta (×2)", "H*": "H to 2 Ta"}, "along_the_path": {"top": {"eV_against_the_top_on_the_structures_mesh": 0.0, "parting_Al1–H3_Å": 1.89, "bonded": "Al to 6 Ta; H to 1 Ta; H to 2 Ta (×2)"}, "after": {"eV_against_the_top_on_the_structures_mesh": -0.12, "parting_Al1–H3_Å": 2.76, "bonded": "Al to 7 Ta; H to 1 Ta; H to 2 Ta (×2)"}}, "at_the_top": {"bonds_to_the_slab_Å": {"Al1–Ta(l)": [2.69, 2.76, 2.76, 2.78, 3.11, 3.3], "H2–Ta(l)": [2.0], "H3–Ta(l)": [2.03, 2.1], "H4–Ta(l)": [1.96, 2.01]}, "own_bonds_Å": {"Al1–H2": 1.77, "Al1–H3": 1.89}, "bader_charge_e": -0.91, "bader_charges_e": {"Al1": 1.08, "H2": -0.7, "H3": -0.72, "H4": -0.56}, "work_function_eV": {"the_layer_alone": 4.11, "with_it": 4.16}, "wavenumbers_cm-1": "474i 172 218 272 468 665 873 992 1039 1104 1187 1232", "structure_Å": "Al1 0.00 0.00 3.00; H2 1.42 0.82 3.67; H3 0.48 -1.79 3.40; H4 -1.76 1.46 3.51; Ta(l) 0.69 -0.17 0.31; Ta(l) -1.16 2.08 1.75; Ta(l) 1.90 -2.20 1.91; Ta(l) -2.08 -0.37 0.46; Ta(l) -0.79 -2.43 1.95; Ta(l) 1.85 1.77 1.97; Ta(l) -3.35 0.61 2.62"}}, "notes": ["Where a top lies below the reactants or the products, the barrier is only the rise to the higher of those."], "doubts": ["Some of these results are doubtful; see the notes after them."], "notes_on_the_results": {"doubts": ["In rev-vdW-DF2 1 of 4 starts of AlH3* didn't stay as they were. The lowest of those became AlH2* + H*, 0.80 eV below the given state, which may be short-lived.", "In rev-vdW-DF2 2 of 5 starts of AlH2* didn't stay as they were. The lowest of those became AlH* + H*, 0.09 eV below the given state, which may be short-lived.", "Another path has a saddle in rev-vdW-DF2, at +0.38 eV from this top."]}, "run_times": ["a search for a fragment's layers with the learned potential PET-MAD (114 atoms): 4,065 s on 16 vCPUs (AMD EPYC).", "anneals by molecular dynamics, and relaxations with a learned potential, and not DFT (109 atoms): 120 s on one shared H100.", "relaxations with a learned potential, and not DFT (109 atoms): 1 s on one shared H100.", "rev-vdW-DF2 relaxation of a slab in our DFT code, 2 runs (109 atoms): 120 to 478 s each on 16 vCPUs (AMD EPYC).", "rev-vdW-DF2 single point on a slab in our DFT code, with a search for lower electronic states, 3 runs (109 to 113 atoms): 117 to 1,159 s each on 16 vCPUs (AMD EPYC, Intel Xeon).", "a search for a fragment's poses with the learned potential PET-MAD (113 atoms): 276 s on 16 vCPUs (AMD EPYC).", "a search for a step's saddles with the learned potential PET-MAD (113 atoms): 655 s on 16 vCPUs (AMD EPYC).", "rev-vdW-DF2 search for a saddle and its ends in our DFT code, with the learned potential PET-MAD choosing the steps (113 atoms): 2,251 s on 16 vCPUs (AMD EPYC).", "r²SCAN+rVV10 single point on a slab in our DFT code, with a search for lower electronic states, 2 runs (109 to 113 atoms): 439 to 1,001 s each on 16 vCPUs (AMD EPYC, Intel Xeon).", "optB88-vdW single point on a slab in our DFT code, with a search for lower electronic states, 2 runs (109 to 113 atoms): 156 to 281 s each on 16 vCPUs (AMD EPYC, Intel Xeon).", "RPBE single point on a slab in our DFT code, with a search for lower electronic states, 2 runs (109 to 113 atoms): 93 to 111 s each on 16 vCPUs (AMD EPYC).", "rev-vdW-DF2 force constants of an adsorbate by finite differences in our DFT code (113 atoms): 500 s on 16 vCPUs (AMD EPYC)."]}